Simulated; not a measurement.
{"formula": "NbPt8Al2", "space_group": "C2/m", "property": "orbital make-up of the electronic states", "method": {"name": "r²SCAN, with Löwdin's projections of the states", "program": "our DFT code", "known_error": "In our tests on 61 crystals, our DFT code and VASP agreed within 0.05 eV on a centre and 1 point on a share nine times in ten, but another choice of orbitals often changes a share by 10 to 60% of itself, and typically moves a centre by 0.1 eV, or by 0.3 for an early metal's d and 0.7 for a metal's p."}, "notes": ["Our DFT code projects the states on free atoms' orbitals, made orthogonal by Löwdin's method, and our own script averages over energy, so counts and shares are approximate.", "A shell's centre is the mean energy of the middle 80% of its filled states, over all its element's atoms, and its marks are the means around their 10% and 90% points. Its count includes its share of the bonds, so a formally empty shell has one too.", "Energies are from the Fermi level, and states are counted down to −12 eV, or −17 for Nb 4d and Al 3p. A shell may have gaps between its marks, so its centre is a mean and needn't be a level. Weight in a distant band can pull a mark far out, and the centre too.", "Densities of states are of both spins, and are converged to about 5%, except beside narrow peaks and in dips. Those at the Fermi level are averaged over about 0.1 eV, so beside a steep edge they take in its tail.", "The rest of the states lies in shells that aren't named, such as most elements' outer s, or in no orbital, as between the atoms. Most metals' empty p shells aren't projected on, so their neighbours' counts and shares take in part of that weight.", "These states are calculated without spin–orbit coupling, which would split Pt 5d."], "values": {"filled_shells": {"Nb 4d": {"electrons_per_atom": 4.0, "centre_eV": -3.44, "lower_mark_eV": -6.3, "upper_mark_eV": -0.6}, "Pt 5d": {"electrons_per_atom": 9.0, "centre_eV": -3.56, "lower_mark_eV": -6.1, "upper_mark_eV": -1.1}, "Al 3p": {"electrons_per_atom": 2.2, "centre_eV": -4.81, "lower_mark_eV": -8.0, "upper_mark_eV": -1.1}}, "states_at_the_fermi_level_per_eV_per_atom": 0.6, "mean_states_per_eV_per_atom_in_ranges_from_the_fermi_level": {"−1.5 to 0 eV": 0.78, "−0.3 to 0 eV": 0.75, "0 to 0.3 eV": 0.43, "0 to 1.5 eV": 0.38}, "shares_at_the_fermi_level_percent": {"Pt 5d": 69, "Nb 4d": 10, "Al 3p": 7, "the rest": 14}, "states_at_the_fermi_level_per_eV_per_atom_of_its_element": {"Nb 4d": 0.67, "Pt 5d": 0.58, "Al 3p": 0.22}}, "structure": {"cell": {"a": 13.972, "b": 4.006, "c": 6.327, "beta": 109.79}, "sites": [["Nb", "2a", 0, 0, 0], ["Pt", "4i", 0.1091, 0, 0.4594], ["Pt", "4i", 0.1798, 0, 0.9309], ["Pt", "4i", 0.3541, 0, 0.8009], ["Pt", "4i", 0.4578, 0, 0.274], ["Al", "4i", 0.2827, 0, 0.3506]], "relaxed_in": "r²SCAN", "starting_structure": "a calculated one from the Alexandria database"}, "ground_state": {"method": "r²SCAN", "program": "our DFT code", "energy_above_hull_meV_per_atom": 68, "magnetic_order": "none"}, "notes_on_the_results": {"notes": ["Within 1.5 eV of the Fermi level the density of states, per eV and atom and averaged over about 0.1 eV, is highest (1.27) at the lower end of that range. Within 1.5 eV of the Fermi level it is lowest (0.30) at +0.90 eV."]}, "run_times": {"this_property": ["Our DFT code, r²SCAN single point with density of states (11 atoms, 486 k-points, 3,179-point k-mesh for the density of states): 2.4 min on 16 vCPUs (Intel Xeon)."]}}